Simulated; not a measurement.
{"formula": "Cs2SrSn2Se4", "space_group": "C2/m", "property": "refractive index and optical absorption", "method": {"name": "r²SCAN+rVV10 by independent particles, moved to HSE06's gap, without excitons, local fields, phonons or spin–orbit coupling", "program": "dft", "known_error": "In our tests on 54 crystals with direct gaps over 1.2 eV, it missed the refractive index measured below the gap by 3% on average, while Abbe numbers were about a quarter too high, and absorption near the edge was often only half the measured."}, "notes": ["The onsets share the error of HSE06's gap. In our tests on 150 semiconductors to which it gave 1 to 4 eV, HSE06 missed the measured gap by 0.3 eV on average, and was up to about 1 eV too narrow in ionic ones."], "caution": "The crystal's structure or ground state is in some doubt; see the notes after the results.", "structure": {"cell": {"a": 18.177, "b": 4.234, "c": 9.081, "beta": 117.82}, "sites": [["Cs", "4i", 0.1169, 0, 0.5438], ["Sr", "2a", 0, 0, 0], ["Sn", "4i", 0.3038, 0, 0.951], ["Se", "4i", 0.1875, 0, 0.2407], ["Se", "4i", 0.4554, 0, 0.1999]], "relaxed_in": "r²SCAN+rVV10", "starting_structure": "a calculated one from the Alexandria database"}, "values": {"refractive_index_at_long_wavelengths": 2.65, "electronic_permittivity": 7.06, "refractive_index_at_589_nm": 3.33, "refractive_index_at_589_nm_by_polarisation": {"at 29° from c": 2.46, "at 57° from a": 2.64, "along b": 4.88}, "birefringence_at_long_wavelengths": 0.509, "birefringence_at_589_nm": 2.42, "abbe_number": null, "onset_of_direct_absorption_at_1_per_μm_eV": 1.41, "onset_above_band_gap_eV": 0.18, "onset_of_direct_absorption_at_10_per_μm_eV": 2.06, "direct_absorption_at_589_nm_per_μm": 11, "efficiency_of_an_ideal_solar_cell_0.5_μm_thick_by_direct_absorption_percent": 27.3}, "ground_state": {"method": "r²SCAN+rVV10", "program": "dft", "energy_above_hull_meV_per_atom": 11, "magnetic_order": "none"}, "notes_on_the_results": {"notes": ["Every transition is moved up by 0.24 eV, which makes the least direct gap 1.32 eV, as in HSE06. The band gap in HSE06 is 1.23 eV, and without phonons nothing is absorbed between the two.", "The transition across r²SCAN+rVV10's least direct gap, at Γ, is weak: its Kane energy 2|p|²/m is 0.50 eV, as a mean over polarisations. The first transition at that point whose mean Kane energy is 1 eV or more lies 1.38 eV higher.", "Some polarisation reaches 1 per μm at 1.33 eV, and at 2.74 eV all of them do, a spread of 1.41 eV. The first polarisation lies at 28° from c and the last at 58° from c, 86° apart.", "Up to 8 eV, the mean ε₂, smoothed by 0.1 eV, has peaks of 7.2 at 2.3 eV, 6.4 at 3.8 eV and 7.4 at 5.3 eV.", "Light of 589 nm lies above the direct gap, so the index there is the real part of a complex one, which we haven't tested and which can change fast with the wavelength. The mean index doesn't rise from 656 nm to 486, where it is 3.14 and 2.67, so it has no Abbe number.", "The mean indices, the absorption, its onsets and the efficiency are from n and k averaged over the three principal polarisations, whose permittivities are the eigenvalues of the complex tensor. The electronic permittivity is the mean of those eigenvalues in the static limit, and so needn't be the mean index squared. At 589 nm the three polarisations have indices of 2.46, 2.64 and 4.88, and coefficients 4πk/λ of 8.3, 0.20 and 24 per μm. The onsets that are given for single polarisations are for linear ones, which needn't be these. Where the polarisations differ much, a real film or powder can be far from their mean, depending on its grains' size and orientation.", "Sunlight (AM1.5G) offers 38.5 mA/cm² above the band gap of 1.23 eV, of which a film 500 nm thick on a mirror, with no reflection at its front, absorbs 31.9 by direct transitions. With only the radiative loss of a perfect absorber with that gap, a film's efficiency would be 27.3%.", "The remaining notes are on the crystal's structure and ground state.", "At its size, the gap in r²SCAN+rVV10 is typically 20 to 40% too narrow, by our tests, and can be under half the real one."]}, "run_times": {"this_property": ["HSE06 single point with band energies (9 atoms, 60 k-points, bands at 3 k-points): 19 s on 16 vCPUs (AMD EPYC).", "r²SCAN+rVV10 single point with independent-particle optics (9 atoms, 60 k-points, 119 bands, k·p interpolation between the k-points): 75 s on 4 vCPUs (Intel Xeon).", "r²SCAN+rVV10 single point with independent-particle optics (9 atoms, 60 k-points, 1 k-point for the optics, 21 empty bands): 38 s on 4 vCPUs (Intel Xeon).", "Together these used 13 vCPU-minutes."]}}